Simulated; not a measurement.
{"material": "amorphous Ca₇₀Mg₃₀", "nominal_atomic_percent": {"Ca": 70.0, "Mg": 30.0}, "how_its_cells_were_made": "The learned potential PET-MAD-S 1.6 cooled 6 melts of about 100 atoms (starting temperature 1300 to 1400 K) at 14 to 16 K/ps, with its pressure corrected to DFT's, to 45% of their starting temperature, and then to 300 K in a few ps. VASP, in r²SCAN at one k-point, without spin, then relaxed each glass's atoms and volume at 0 K. So fast a quench leaves more disorder than a real glass has, and the composition may really crystallise or unmix.", "cell": "Number 2 of 6. One cell's values scatter about the glass's.", "atoms_in_the_cell": {"Ca": 70, "Mg": 30}, "structure": {"method": "A learned potential's quench, relaxed in r²SCAN by VASP.", "cubic_cell_side_angstrom": 15.457, "positions_angstrom": {"Ca": [[9.34, 5.35, 5.5], [5.76, 6.3, 11.54], [2.33, 1.68, 7.99], [7.22, 1.83, 5.67], [7.63, 4.99, 14.98], [6.06, 0.32, 9.43], [7.3, 12.74, 12.17], [13.15, 9.79, 8.05], [8.31, 10.29, 0.12], [11.4, 15.01, 0.7], [10.83, 11.85, 2.69], [6.05, 0.4, 14.05], [9.73, 9.42, 5.66], [7.67, 7.33, 8.47], [12.78, 0.01, 4.19], [1.61, 5.42, 7.04], [1.66, 11.14, 15.25], [9.82, 14.97, 9.99], [7.92, 7.5, 2.53], [12.03, 9.04, 11.48], [3.95, 4.39, 14.01], [3.79, 3.04, 4.5], [10.85, 7.29, 14.54], [5.19, 4.06, 8.39], [0.21, 8.91, 2.78], [14.82, 14.11, 15.06], [8.4, 1.66, 0.92], [2.69, 0.42, 15.06], [10.61, 4.77, 1.9], [10.09, 5.69, 11.24], [3.35, 1.86, 11.52], [4.49, 9.11, 2.39], [15.19, 3.14, 10.31], [14.1, 5.86, 0.28], [13.61, 2.43, 1.79], [10.8, 12.23, 13.29], [0.48, 14.8, 11.27], [13.65, 0.24, 8.55], [11.13, 3.07, 14.02], [10.75, 1.27, 6.75], [15.11, 2.37, 13.87], [5.06, 12.59, 0.33], [3.89, 7.84, 8.52], [5.68, 15.33, 2.73], [8.18, 13.57, 6.7], [8.28, 8.84, 12.3], [8.84, 3.57, 8.65], [7.69, 2.74, 11.96], [9.37, 10.92, 9.28], [12.56, 15.42, 12.35], [13.29, 10.31, 15.37], [12.0, 12.85, 6.55], [0.61, 14.26, 6.14], [2.26, 8.1, 11.73], [1.64, 3.88, 1.5], [15.22, 2.61, 5.44], [11.79, 8.07, 2.57], [2.85, 12.1, 3.67], [12.66, 4.47, 7.89], [4.5, 14.47, 6.14], [15.28, 11.04, 11.78], [5.89, 10.18, 6.42], [7.13, 11.93, 3.42], [14.55, 12.49, 2.92], [5.45, 6.4, 5.25], [4.8, 10.05, 13.2], [1.45, 0.22, 2.9], [3.63, 13.43, 12.27], [14.76, 6.89, 9.86], [2.26, 7.36, 15.44]], "Mg": [[11.61, 2.61, 10.54], [15.19, 7.9, 5.98], [5.55, 12.51, 8.95], [3.01, 10.97, 10.13], [13.22, 5.22, 12.38], [10.01, 2.19, 3.69], [12.56, 12.62, 10.14], [9.31, 15.43, 13.41], [2.58, 5.01, 10.37], [14.73, 8.01, 13.31], [2.29, 6.38, 3.71], [5.84, 7.66, 15.04], [2.88, 11.56, 7.17], [2.66, 8.9, 5.47], [14.64, 5.64, 3.74], [0.04, 12.36, 8.72], [4.79, 5.66, 1.85], [12.29, 3.83, 4.66], [1.0, 9.4, 8.45], [5.97, 9.81, 10.11], [0.19, 10.96, 5.83], [0.83, 5.31, 12.96], [2.79, 14.0, 9.04], [12.39, 6.96, 5.64], [7.2, 4.02, 3.03], [8.28, 13.69, 0.53], [10.95, 7.34, 8.41], [13.04, 10.03, 4.73], [5.0, 2.67, 1.16], [9.21, 14.77, 3.67]]}}, "density": {"method": "The volume that VASP's r²SCAN gave after the learned potential's quench.", "known_error": "Against 31 measured amorphous metals it was 3% high on average, and its root-mean-square error in a change was 9%.", "g_per_cm3": 1.59}, "resistivity": {"method": "Calculated by the Kubo–Greenwood formula, in r²SCAN without spin, by our plane-wave PAW DFT code, at 500 eV on a shifted 3×3×3 mesh. The formula's delta function is broadened to a half-width of 0.1 eV at 1/e of its height. The conductivity is averaged over the axes. The structure is VASP's relaxed one, with no thermal motion, so the temperature enters only by the Fermi function. Spin–orbit coupling, localisation beyond the cell, and a real sample's impurities, voids and surfaces are left out.", "known_error": "It narrowly missed our bar on 93 measured amorphous metals with under 40% of Mn, Fe and Co. It was about 10% low on average, and the root-mean-square error of the logarithm was 26% (32% among films), against 53% for one constant. By a split made afterwards, the 71 that are based on transition metals give 21% against 28%, with 83% of clearly different pairs in the right order, where our bar is 85%. All ten that measure over 300 µΩ cm came out at 0.4 to 0.7 of that. Only one of the 93 held nitrogen, and none was a boride or phosphide of an early transition metal.", "cautions": ["Some of these results are doubtful; see the notes after them."], "at_300_k_microohm_cm": 58.9, "at_other_broadenings_microohm_cm": {"0.05 eV": 51.1, "0.2 eV": 75.6, "0.4 eV": 125.0}, "notes_on_the_results": {"cautions": ["In this cell, the program found no broadening at which the conductivity is level at 300 K.", "Halving or doubling the broadening changes it by over a fifth, so it isn't converged.", "Among the 16 checked alloys that were calculated at under 100 µΩ cm, one constant did nearly as well as this method (27% against 24%), and so good a conductor can need a larger cell."]}}, "density_of_states": {"method": "Our sums over the same levels, in r²SCAN without spin, by our plane-wave PAW DFT code, each broadened by exp(−x²/s²) with s = 0.15 eV, and counting both spins.", "known_error": "It wasn't checked against measurements. A measured Sommerfeld coefficient is larger than the bare one, by the electrons' coupling to vibrations and spins.", "at_the_fermi_level_per_ev_and_atom": 0.98}, "run_times": ["r²SCAN ground state and Kubo–Greenwood sums in our DFT code (100 atoms): 582 s on 16 vCPUs (AMD EPYC)."]}